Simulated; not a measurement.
{"formula": "LiCaCu2Cl6", "space_group": "P-1", "property": "Bader charges", "method": {"name": "r²SCAN+U (U = 3 eV on Cu), with Bader's analysis of the density", "program": "our DFT code", "known_error": "In our tests on over 100 crystals, our DFT code's and VASP's mean charges of an element differed by 0.01 e in the median, and by about 0.3 e at most, in perchlorates, where our DFT code's match a calculation with all the electrons."}, "notes": ["Sites are numbered by element in the order of the structure's list, and are given only where an element's atoms differ by 0.05 e or more.", "A Bader charge is not an oxidation state: in a salt it's usually smaller, and in an alloy it also counts how the atoms share the space.", "Our own script averages the atoms' charges, and gives any maximum of the density on a bond between two like atoms of a non-metal or metalloid to those atoms.", "The remaining notes are on the crystal's structure and ground state.", "In our tests on five chlorides and bromides, the gap in r²SCAN with a U was up to 1.5 eV too narrow.", "r²SCAN+U can choose the wrong magnetic order, or give one to a crystal that really has none."], "caution": "The crystal's structure or ground state is in some doubt; see the notes after the results.", "structure": {"cell": {"a": 6.649, "b": 8.251, "c": 8.497, "alpha": 86, "beta": 80.77, "gamma": 83.89}, "sites": [["Li", "2i", 0.238, 0.2205, 0.2743], ["Ca", "2i", 0.2557, 0.6023, 0.9027], ["Cu", "2i", 0.2118, 0.0989, 0.7588], ["Cu", "2i", 0.3076, 0.7487, 0.4068], ["Cl", "2i", 0.104, 0.9416, 0.2893], ["Cl", "2i", 0.1077, 0.646, 0.6223], ["Cl", "2i", 0.1355, 0.2895, 0.9729], ["Cl", "2i", 0.3627, 0.5388, 0.2059], ["Cl", "2i", 0.3761, 0.2328, 0.5457], ["Cl", "2i", 0.4162, 0.8881, 0.855]], "relaxed_in": "r²SCAN+U (U = 3 eV on Cu)", "starting_structure": "a calculated one from the Alexandria database"}, "values": {"mean_charges_e": {"Li": 0.92, "Ca": 1.6, "Cu": 0.85, "Cl": -0.7}, "charges_of_unlike_sites_e": {"Cl1": -0.63, "Cl2": -0.7, "Cl3": -0.78, "Cl4": -0.77, "Cl5": -0.6, "Cl6": -0.74}, "mean_basin_volumes_Å3": {"Li": 3.9, "Ca": 13.1, "Cu": 14.1, "Cl": 30.5}}, "ground_state": {"method": "r²SCAN+U", "program": "our DFT code", "energy_above_hull_meV_per_atom": 47, "magnetic_order": "ferromagnetic", "kind_of_order_is_decided_in_this_method": false}, "notes_on_the_results": {"notes": ["The remaining notes are on the crystal's structure and ground state.", "The crystal's relaxation began in space group C2/c with 20 atoms in the primitive cell, and didn't keep that symmetry.", "The magnetic order is undecided, since the lowest states are too close to rank with confidence."]}, "run_times": {"this_property": ["Our DFT code, r²SCAN+U single point with Bader charges (40 atoms, 112 k-points, spin-polarised): 28 min on 16 vCPUs (Intel Xeon)."]}}